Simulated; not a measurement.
{"material": "amorphous SiO₂/largely crystalline HfO₂ with an oxide layer of 75% Tm and 25% In", "family": "dipole layers between amorphous silica and largely crystalline hafnia", "design": {"dopant": "Tm", "codopant": "In", "share": 25}, "added_cations_1e14_per_cm2": {"In": 1.81, "Tm": 5.44}, "method": "Learned potentials made this structure. NEP89 quenched the two films, and PET-MAD relaxed them, and then, with every mass set to 25 u, melted the middle of the stack at 5000 K, held it at 3200 K for 4.5 ps, cooled it to 1400 K in 9 ps and then to 100 K, and relaxed it. r²SCAN in our DFT code at 500 eV (PAW, Γ point, dipole correction) then relaxed it for up to 12 steps, towards 0.12 eV/Å. Atoms tagged 0 stayed where the potentials put them, and those tagged 2 moved as one body. The undoped stacks' and crystalline oxides' values were calculated beforehand in our DFT code, with the same PAW files. A threshold shift is the vacuum step of a blank, which is the same stack with a layer of HfO₂, less this stack's. The learned potential is poor for open 4f shells, so it melted Lu in place of Tm, and only the DFT relaxation tells the two apart. There Tm is trivalent, with its 4f electrons held in the core, so their levels are left out of the gap.", "check_against_measurements": "This method missed its check: for six elements, differences between mean shifts were 0.32 V off, where 0.25 was allowed and predicting no change gives 0.44. That supports a large change's direction, and not its size. The other quantities are unchecked. No measured shift was compared for In. No measured shift was compared for Tm.", "limits": "There is no silicon channel, gate metal or fixed charge, and the layer was put at the interface by hand. The potentials have no explicit long-range electrostatics. PET-MAD's energies favour large dipoles more than r²SCAN's do, so it probably exaggerates differences between layers. The slab's free faces can set its gap. The melt's height is fixed by an assumed volume for each oxide, which the added thickness mostly repeats.", "note": "This is one small glass. Its step scatters from glass to glass by 0.6 to 1.2 V, depending on the layer, so only the mean of many is a prediction. A state's shares are as our DFT code divides it among the atoms, and another division would give other shares.", "caution": "Some of these results are doubtful; see the notes after them.", "zero_of_the_shifts": "The blank only adds HfO₂ to HfO₂, which should shift nothing, yet its vacuum step lies 0.26 ± 0.05 V from that of the stack with no layer, for an unknown cause. So the zero of these shifts is unsure by about that much, and those from the blank were mostly more negative than the measured ones. This layer's mean shift is negative from the blank and positive from the stack with no layer, so the calculation doesn't show which way it moves a threshold.", "threshold_shift_of_all_cells_V": {"mean": -0.171, "standard_error": 0.075, "cells": 128, "mean_from_the_stack_with_no_layer": 0.094}, "r2SCAN": {"vacuum_step_hafnia_less_silica_eV": -1.536, "slab_gap_eV": 3.738, "highest_filled_state_shares": {"Si": 0.0, "O": 0.95, "Hf": 0.03, "Tm": 0.01, "In": 0.0}, "lowest_empty_state_shares": {"Si": 0.05, "O": 0.54, "Hf": 0.01, "Tm": 0.03, "In": 0.37}, "threshold_shift_V": 0.914, "largest_force_left_eV_per_angstrom": 0.313, "dopants": {"In": {"effective_coordination_number": 4.19, "oxygen_bond_angstrom": 2.117, "share_of_its_oxygens_on_Si": 1.0, "share_of_its_oxygens_on_Hf": 0.12}, "Tm": {"effective_coordination_number": 5.42, "oxygen_bond_angstrom": 2.218, "share_of_its_oxygens_on_Si": 0.54, "share_of_its_oxygens_on_Hf": 0.54}}, "Si_O_Si_bridges": 37, "oxygens_on_one_Si": 22, "O_O_bonds": 0}, "structure_from_the_learned_potentials": {"cell_angstrom": [10.5, 10.5, 29.0], "elements": "Si O O Si Si O O O O Si O O O Si O Si O Si O O O O Si O Si Si Si Si O O Si O O O Si Si Si Si O O O O Si O O O Si O O O O O O O O Si O O O O O O O O O Si O Si O Si O Si O O O Hf O O Hf O Hf Hf Hf O O Hf Hf O Hf O O O Hf O Hf O O O O O Hf Hf O O Hf O Hf O O O O O O Hf Hf O O Hf O O O O O Hf O Hf O O O Hf O Hf O O O Hf Hf O O Hf O O O O Tm O O In Tm O O In Tm Tm O Tm Tm O O O O O O O", "tags": "01111010111010101101110001110011001101001000010100111111110111100010000121221121212121122221121111212221221111211112212212112222221221121211212111111111111111111111", "positions_angstrom": [[6.169, 8.598, 8.43], [0.118, 0.723, 11.917], [9.637, 3.052, 9.851], [9.075, 0.449, 11.352], [5.975, 4.415, 11.507], [3.147, 6.063, 6.671], [0.024, 3.052, 14.736], [7.966, 6.501, 5.927], [5.531, 8.106, 9.838], [5.769, 10.125, 15.321], [8.183, 1.779, 11.736], [3.481, 0.656, 8.091], [5.888, 3.878, 13.002], [1.668, 5.991, 7.361], [6.086, 8.268, 12.469], [1.436, 3.488, 6.062], [1.68, 0.776, 14.107], [2.762, 10.362, 14.905], [7.749, 8.847, 8.621], [8.073, 3.796, 14.671], [4.978, 1.218, 10.097], [2.137, 8.418, 10.952], [9.06, 3.06, 6.407], [9.16, 4.525, 7.052], [2.323, 1.757, 8.278], [8.716, 3.206, 11.189], [2.694, 5.315, 14.626], [1.169, 7.352, 10.212], [2.502, 4.258, 5.049], [5.231, 5.897, 5.271], [8.781, 7.822, 9.38], [7.499, 4.213, 10.942], [0.892, 1.212, 8.8], [1.892, 6.64, 8.841], [6.323, 7.434, 11.079], [4.267, 2.387, 16.841], [6.396, 6.218, 6.415], [0.498, 6.621, 13.051], [6.425, 4.864, 7.352], [9.197, 1.808, 7.441], [5.6, 8.515, 15.336], [5.918, 7.503, 7.27], [6.14, 3.351, 6.775], [2.119, 2.193, 6.726], [5.834, 2.175, 7.845], [2.916, 2.824, 9.327], [3.899, 4.96, 5.698], [10.376, 8.119, 13.218], [10.445, 3.09, 5.467], [4.702, 3.563, 6.026], [9.974, 5.637, 13.88], [3.072, 1.945, 11.79], [0.728, 6.282, 11.44], [9.752, 3.652, 12.393], [1.922, 6.564, 13.848], [3.938, 2.411, 10.555], [4.847, 3.741, 10.618], [9.123, 0.512, 9.722], [7.493, 2.953, 5.892], [4.285, 5.845, 14.392], [5.663, 6.007, 11.439], [10.279, 8.21, 9.902], [2.024, 10.174, 16.316], [9.209, 6.753, 8.259], [0.376, 6.528, 6.44], [5.028, 0.92, 8.509], [7.892, 7.234, 10.648], [9.854, 1.72, 8.923], [5.696, 10.062, 8.009], [9.309, 6.097, 6.81], [1.32, 4.409, 7.422], [9.542, 4.077, 13.996], [7.537, 10.109, 22.134], [0.298, 8.715, 18.203], [2.283, 2.374, 23.899], [5.788, 3.745, 22.424], [2.214, 6.291, 19.839], [9.246, 8.671, 20.317], [4.039, 6.329, 23.527], [2.214, 8.71, 20.269], [2.287, 3.744, 22.426], [7.628, 7.433, 19.885], [9.286, 8.996, 22.426], [4.161, 3.547, 18.1], [5.79, 5.184, 23.95], [7.439, 2.211, 19.836], [0.46, 7.426, 19.783], [7.536, 7.584, 21.942], [0.539, 6.33, 23.527], [0.534, 7.582, 21.942], [9.287, 7.625, 23.9], [5.881, 8.784, 20.326], [4.008, 7.427, 19.794], [5.789, 10.434, 23.949], [4.049, 2.232, 19.812], [5.872, 6.298, 19.977], [7.944, 0.583, 18.855], [7.562, 3.519, 18.293], [2.284, 7.624, 23.902], [5.713, 1.032, 20.102], [2.286, 8.994, 22.428], [7.539, 6.33, 23.526], [4.032, 7.582, 21.943], [0.331, 0.808, 18.377], [0.537, 1.081, 23.524], [0.537, 10.108, 22.136], [0.757, 2.207, 19.759], [5.568, 2.791, 15.934], [5.76, 3.554, 20.229], [2.333, 3.568, 20.127], [0.533, 2.332, 21.94], [7.214, 6.535, 14.399], [2.893, 9.11, 13.815], [6.197, 4.867, 14.691], [9.331, 4.765, 18.723], [9.287, 10.434, 23.95], [4.03, 2.332, 21.941], [5.834, 4.932, 18.506], [0.539, 4.86, 22.137], [2.288, 10.433, 23.95], [2.437, 1.03, 19.889], [5.784, 2.375, 23.895], [4.065, 6.034, 18.304], [2.242, 5.01, 18.208], [2.29, 5.182, 23.951], [4.037, 1.081, 23.525], [9.284, 2.375, 23.896], [4.037, 4.859, 22.136], [5.785, 7.625, 23.898], [9.287, 3.746, 22.424], [6.012, 5.443, 16.58], [7.538, 1.082, 23.523], [4.036, 10.108, 22.136], [7.814, 6.086, 18.212], [2.424, 4.023, 13.761], [5.786, 8.996, 22.425], [5.852, 10.096, 18.686], [7.533, 2.334, 21.939], [9.269, 0.882, 16.283], [9.17, 9.845, 17.605], [9.288, 5.184, 23.95], [6.406, 0.154, 16.717], [7.538, 4.861, 22.134], [9.344, 3.207, 20.206], [7.534, 1.781, 15.553], [0.567, 3.443, 18.117], [2.361, 5.261, 16.207], [1.249, 9.561, 12.418], [8.12, 8.609, 13.719], [4.32, 0.317, 15.075], [4.169, 8.926, 18.406], [4.462, 7.758, 13.666], [1.405, 2.483, 12.86], [0.782, 1.778, 16.307], [7.378, 8.661, 18.22], [7.162, 7.318, 16.472], [2.153, 9.929, 18.447], [9.306, 6.064, 20.23], [2.8, 2.374, 16.25], [0.37, 5.964, 18.196], [6.924, 0.114, 14.289], [4.389, 1.136, 17.956], [8.673, 8.709, 15.902], [8.481, 9.637, 11.962]]}, "structure_after_r2SCAN": {"cell_angstrom": [10.5, 10.5, 29.0], "elements": "Si O O Si Si O O O O Si O O O Si O Si O Si O O O O Si O Si Si Si Si O O Si O O O Si Si Si Si O O O O Si O O O Si O O O O O O O O Si O O O O O O O O O Si O Si O Si O Si O O O Hf O O Hf O Hf Hf Hf O O Hf Hf O Hf O O O Hf O Hf O O O O O Hf Hf O O Hf O Hf O O O O O O Hf Hf O O Hf O O O O O Hf O Hf O O O Hf O Hf O O O Hf Hf O O Hf O O O O Tm O O In Tm O O In Tm Tm O Tm Tm O O O O O O O", "tags": "01111010111010101101110001110011001101001000010100111111110111100010000121221121212121122221121111212221221111211112212212112222221221121211212111111111111111111111", "positions_angstrom": [[6.169, 8.598, 8.43], [0.205, 0.901, 11.905], [9.68, 3.078, 9.829], [9.17, 0.557, 11.378], [6.003, 4.365, 11.541], [3.147, 6.063, 6.671], [0.267, 3.335, 14.504], [7.966, 6.501, 5.927], [5.549, 8.062, 9.821], [6.023, 10.341, 15.162], [8.343, 1.899, 11.859], [3.481, 0.656, 8.091], [6.254, 3.951, 13.051], [1.668, 5.991, 7.361], [6.161, 8.259, 12.411], [1.436, 3.488, 6.062], [1.958, 1.263, 14.118], [3.04, 10.737, 14.753], [7.749, 8.847, 8.621], [8.388, 4.138, 14.688], [5.032, 1.184, 10.1], [2.247, 8.661, 10.648], [9.06, 3.06, 6.407], [9.16, 4.525, 7.052], [2.323, 1.757, 8.278], [8.734, 3.307, 11.143], [3.01, 5.505, 14.491], [1.255, 7.505, 10.126], [2.502, 4.258, 5.049], [5.231, 5.897, 5.271], [8.801, 7.836, 9.372], [7.403, 4.09, 10.732], [0.892, 1.212, 8.8], [1.892, 6.64, 8.841], [6.358, 7.391, 11.057], [4.65, 2.698, 16.745], [6.396, 6.218, 6.415], [0.851, 6.938, 12.994], [6.425, 4.864, 7.352], [9.197, 1.808, 7.441], [5.748, 8.747, 15.269], [5.918, 7.503, 7.27], [6.14, 3.351, 6.775], [2.119, 2.193, 6.726], [5.834, 2.175, 7.845], [2.956, 2.787, 9.368], [3.899, 4.96, 5.698], [10.753, 8.434, 13.107], [10.445, 3.09, 5.467], [4.702, 3.563, 6.026], [10.333, 5.94, 13.828], [2.965, 1.597, 11.678], [1.004, 6.485, 11.422], [9.726, 4.021, 12.257], [2.315, 6.85, 13.749], [3.93, 2.269, 10.599], [4.719, 3.594, 10.999], [9.101, 0.574, 9.751], [7.493, 2.953, 5.892], [4.601, 6.009, 14.293], [5.695, 5.944, 11.361], [10.302, 8.252, 9.852], [2.371, 10.48, 16.18], [9.209, 6.753, 8.259], [0.376, 6.528, 6.44], [5.028, 0.92, 8.509], [7.938, 7.219, 10.638], [9.854, 1.72, 8.923], [5.696, 10.062, 8.009], [9.309, 6.097, 6.81], [1.32, 4.409, 7.422], [9.76, 4.419, 13.873], [7.959, 10.469, 22.0], [0.706, 9.07, 18.069], [2.706, 2.733, 23.766], [6.21, 4.105, 22.29], [2.61, 6.645, 19.717], [9.656, 9.047, 20.181], [4.461, 6.688, 23.393], [2.627, 9.07, 20.13], [2.709, 4.103, 22.293], [8.036, 7.802, 19.765], [9.708, 9.355, 22.293], [4.599, 3.86, 17.991], [6.212, 5.543, 23.817], [7.852, 2.561, 19.702], [0.875, 7.791, 19.646], [7.958, 7.943, 21.809], [0.961, 6.69, 23.393], [0.956, 7.942, 21.809], [9.709, 7.984, 23.766], [6.308, 9.156, 20.198], [4.404, 7.769, 19.662], [6.211, 10.793, 23.816], [4.456, 2.565, 19.693], [6.269, 6.669, 19.861], [8.326, 0.952, 18.673], [7.96, 3.895, 18.208], [2.706, 7.983, 23.768], [6.13, 1.392, 19.966], [2.708, 9.354, 22.294], [7.961, 6.69, 23.392], [4.454, 7.942, 21.81], [0.727, 1.175, 18.224], [0.959, 1.44, 23.391], [0.959, 10.468, 22.003], [1.158, 2.566, 19.611], [5.956, 3.055, 15.834], [6.167, 3.907, 20.122], [2.736, 3.933, 19.968], [0.955, 2.691, 21.807], [7.559, 6.8, 14.359], [3.102, 9.51, 13.628], [6.513, 5.139, 14.642], [9.725, 5.14, 18.606], [9.709, 10.793, 23.816], [4.453, 2.691, 21.807], [6.229, 5.265, 18.434], [0.961, 5.219, 22.004], [2.71, 10.792, 23.817], [2.832, 1.396, 19.772], [6.206, 2.735, 23.762], [4.448, 6.35, 18.195], [2.62, 5.338, 18.102], [2.712, 5.542, 23.818], [4.46, 1.441, 23.391], [9.706, 2.735, 23.762], [4.46, 5.218, 22.003], [6.207, 7.984, 23.765], [9.71, 4.105, 22.291], [6.358, 5.742, 16.502], [7.96, 1.441, 23.389], [4.458, 10.467, 22.003], [8.192, 6.447, 18.105], [2.672, 4.272, 13.548], [6.209, 9.355, 22.292], [6.258, 10.448, 18.55], [7.955, 2.694, 21.806], [9.606, 1.182, 16.109], [9.559, 10.166, 17.454], [9.71, 5.543, 23.816], [6.717, 0.402, 16.527], [7.96, 5.22, 22.001], [9.762, 3.567, 20.079], [7.859, 1.972, 15.252], [0.952, 3.798, 17.973], [2.674, 5.487, 16.065], [1.648, 9.951, 12.099], [8.505, 8.712, 13.651], [4.627, 0.625, 14.88], [4.593, 9.25, 18.277], [4.542, 7.995, 13.645], [1.504, 2.764, 12.718], [1.126, 2.139, 16.151], [7.785, 9.025, 18.106], [7.42, 7.658, 16.403], [2.574, 10.3, 18.301], [9.714, 6.427, 20.111], [3.176, 2.708, 16.184], [0.774, 6.321, 18.078], [7.206, 0.217, 14.121], [4.753, 1.436, 17.844], [9.018, 8.972, 15.808], [8.589, 9.702, 11.873]]}, "notes_on_the_results": {"known_limit": "Where our DFT code holds a lanthanide's 4f shell in the core, it uses pslibrary's PAW files with an added f projector. That projector was set by agreement with VASP, so a repeat in VASP isn't wholly independent. "}, "run_times": ["melt and quench of 2 cells with the learned potential PET-MAD, 64 runs (164 atoms): 2,062 to 6,628 s each on 4 vCPUs (AMD EPYC, Intel Xeon).", "r²SCAN relaxation in our DFT code, 128 runs (164 atoms): 166 to 1,168 s each on 16 vCPUs (AMD EPYC, Intel Xeon).", "HSE06 single point in our DFT code, 4 runs (164 atoms): 522 to 1,091 s each on 16 vCPUs (AMD EPYC, Intel Xeon)."]}